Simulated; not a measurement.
{"formula": "YAg6Al4", "space_group": "P-6m2", "property": "orbital make-up of the electronic states", "method": {"name": "r²SCAN, with Löwdin's projections of the states", "program": "our DFT code", "known_error": "In our tests on 61 crystals, our DFT code and VASP agreed within 0.05 eV on a centre and 1 point on a share nine times in ten, but another choice of orbitals often changes a share by 10 to 60% of itself, and typically moves a centre by 0.1 eV, or by 0.3 for an early metal's d and 0.7 for a metal's p."}, "notes": ["Our DFT code projects the states on free atoms' orbitals, made orthogonal by Löwdin's method, and our own script averages over energy, so counts and shares are approximate.", "A shell's centre is the mean energy of the middle 80% of its filled states, over all its element's atoms, and its marks are the means around their 10% and 90% points. Its count includes its share of the bonds, so a formally empty shell has one too.", "Energies are from the Fermi level, and states are counted down to −12 eV, or −17 for Y 4d and Al 3p. A shell may have gaps between its marks, so its centre is a mean and needn't be a level. Weight in a distant band can pull a mark far out, and the centre too.", "Densities of states are of both spins, and are converged to about 5%, except beside narrow peaks and in dips. Those at the Fermi level are averaged over about 0.1 eV, so beside a steep edge they take in its tail.", "The rest of the states lies in shells that aren't named, such as most elements' outer s, or in no orbital, as between the atoms. Most metals' empty p shells aren't projected on, so their neighbours' counts and shares take in part of that weight.", "The d shell of Y is wide enough to take in part of the neighbours' states, so its weight in the filled states and at the Fermi level can be too high."], "structure": {"cell": {"a": 7.375, "c": 4.236}, "sites": [["Y", "1a", 0, 0, 0], ["Ag", "3j", 0.5353, 0.4647, 0], ["Ag", "3k", 0.2017, 0.7983, 0.5], ["Al", "1c", "1/3", "2/3", 0], ["Al", "3k", 0.8011, 0.1989, 0.5]], "relaxed_in": "r²SCAN", "starting_structure": "a calculated one from the Alexandria database"}, "values": {"filled_shells": {"Y 4d": {"electrons_per_atom": 2.2, "centre_eV": -1.77, "lower_mark_eV": -5.9, "upper_mark_eV": -0.2}, "Ag 4d": {"electrons_per_atom": 9.7, "centre_eV": -5.6, "lower_mark_eV": -6.7, "upper_mark_eV": -4.5}, "Al 3p": {"electrons_per_atom": 2.5, "centre_eV": -3.26, "lower_mark_eV": -6.9, "upper_mark_eV": -0.5}}, "states_at_the_fermi_level_per_eV_per_atom": 0.34, "mean_states_per_eV_per_atom_in_ranges_from_the_fermi_level": {"−1.5 to 0 eV": 0.39, "−0.3 to 0 eV": 0.39, "0 to 0.3 eV": 0.29, "0 to 1.5 eV": 0.25}, "shares_at_the_fermi_level_percent": {"Al 3p": 44, "Y 4d": 26, "Ag 4d": 10, "the rest": 20}, "states_at_the_fermi_level_per_eV_per_atom_of_its_element": {"Y 4d": 0.96, "Ag 4d": 0.061, "Al 3p": 0.41}}, "ground_state": {"method": "r²SCAN", "program": "our DFT code", "energy_above_hull_meV_per_atom": 69, "magnetic_order": "none"}, "notes_on_the_results": {"notes": ["Within 1.5 eV of the Fermi level the density of states, per eV and atom and averaged over about 0.1 eV, is highest (0.46) at −0.35 eV. Within 1.5 eV of the Fermi level it is lowest (0.19) at +0.85 eV."]}, "run_times": {"this_property": ["Our DFT code, r²SCAN single point with density of states (11 atoms, 324 k-points, 1,936-point k-mesh for the density of states): 28 s on 16 vCPUs (AMD EPYC)."]}}